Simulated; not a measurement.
{"formula": "CaAu2Ga2", "space_group": "I4/mmm", "property": "electric field gradients and quadrupole couplings", "method": {"name": "r²SCAN", "program": "dft", "known_error": "These runs use's own PAW data, which differ from the ground state's."}, "notes": ["The gradients are for atoms at rest. Vzz is the tensor's principal value of largest size. A coupling is the size of eQVzz/h, for the isotope's tabulated quadrupole moment Q (Stone, IAEA, INDC(NDS)-0833, 2021).", "Spin–orbit coupling is left out, which can move the gradients at and beside Au. In our tests it moved some heavy elements' by next to nothing, and Bi's in Bi₂Se₃ by over half."], "caution": "Some of these results are doubtful; see the notes after them.", "values": {"sites": {"Ca": {"Vzz_1e21_V_per_m2": -0.6, "asymmetry": 0.0, "isotope": "43Ca", "quadrupole_coupling_size_MHz": 0.596, "highest_NQR_line_MHz": 0.128}, "Au": {"Vzz_1e21_V_per_m2": 1.45, "asymmetry": 0.0, "Vzz_axis": "along c", "isotope": "197Au", "quadrupole_coupling_size_MHz": 19.2, "highest_NQR_line_MHz": 9.61}, "Ga": {"Vzz_1e21_V_per_m2": null}}}, "structure": {"cell": {"a": 4.481, "c": 10.16}, "sites": [["Ca", "2a", 0, 0, 0], ["Au", "4d", 0, 0.5, 0.25], ["Ga", "4e", 0, 0, 0.3775]], "relaxed_in": "r²SCAN", "starting_structure": "a calculated one from the Alexandria database"}, "ground_state": {"method": "r²SCAN", "program": "dft", "energy_above_hull_meV_per_atom": 31, "magnetic_order": "none"}, "notes_on_the_results": {"notes": ["In 10²¹ V/m², Vzz comes out as +0.17 (asymmetry 0.00) at Ga. That isn't given as a value, since it changes much with the k-points.", "At Au, a coarser mesh of k-points changes the gradient by 24%.", "By Löwdin's projections in the DFT code, Au's d orbitals hold 9.61 electrons, and dxy + dx²−y² − (dxz + dyz)/2 − dz² is 0.00, with z along the axis of Vzz. These counts move charge from anions to cations, so they compare only between sites with like neighbours, and to about 0.03 electron. A positive imbalance makes Vzz more positive, but uneven p orbitals, which aren't counted, often outweigh it.", "The gradient at Au is less sure than the known error says. Those of linear gold(I) were 11 to 38% too small, and those of square-planar gold(III) up to 1.9 mm/s off, most of all where the measured one is near zero.", "At Ca, a coarser mesh of k-points may change the gradient by up to a quarter, or by 0.04 × 10²¹ V/m² where it is small.", "The remaining notes are on the crystal's structure and ground state.", "The crystal lies 31 meV per atom above another structure of this formula, one built by analogy with a form of SrAu₂Ga₂, in space group P4/nmm."]}, "run_times": {"this_property": ["r²SCAN single point with electric field gradients (5 atoms, 3,888 k-points): 24 s on 4 vCPUs (Intel Xeon).", "r²SCAN single point with electric field gradients on a coarser k-mesh as a check (5 atoms, 2,025 k-points): 28 s on 4 vCPUs (Intel Xeon).", "r²SCAN single point (5 atoms, 864 k-points): 25 s on 4 vCPUs (Intel Xeon).", "Together these used 5.1 vCPU-minutes."]}}